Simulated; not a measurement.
{"formula": "Sb2S3", "space_group": "Pnma", "property": "a dopant's or impurity's charge states, levels and formation energy", "of": {"defect": "interstitial Cu"}, "series": ["Guests between the atoms in Sb2S3 (Pnma)", "Cu between the atoms in different crystals"], "results": {"r²SCAN+rVV10": {"method": {"name": "r²SCAN+rVV10 supercell at one k-point, searched from several starting structures in PBEsol, corrected for its size, and set against HSE06's band edges, with the energies of the states that are stable or nearly so from a larger supercell of 120 atoms at four k-points", "program": "VASP 6.6.1 for the supercells and the alignment of the band edges, and our DFT code for the host's permittivities, gap in HSE06 and competing phases, with our own scripts for the search, the relaxations and the size correction", "known_error": "As it's run here, against 10 measured levels of interstitials (all in Si or Ge), this method was 0.08 eV off on average, or 7% of the gap (18% at worst), where guessing mid-gap is 27% off. Any that it didn't find in the gap (2) count as at its edge. That passed our mark. The tests of the method as it's run here weren't blind: the calculation, and our rules for which values count, were refined after results on those cases had been seen, though nothing was fitted to them. Formation energies were checked only for 8 interstitial 3d metals in Si, and were 0.43 eV (16%) from measured ones on average, and mostly too low.", "formation_energies": "They are VASP's, all shifted by under 0.01 eV, which is our DFT code's difference from it on single points at a charge of +1, each with its own elements. That is because VASP's PAW files here are lighter."}, "values": {"host_band_gap_in_HSE06_eV": 1.83, "stable_charges": [3, 1, -1, -3], "transition_levels": [{"charges": "+3/+1", "above_valence_band_eV": 0.1, "below_conduction_band_eV": 1.73}, {"charges": "+1/-1", "above_valence_band_eV": 1.39}, {"charges": "-1/-3", "above_valence_band_eV": 1.5, "below_conduction_band_eV": 0.32}], "formation_energy_with_fermi_level_at_valence_band_top_eV": {"+3": -0.76, "+2": -0.51, "+1": -0.56, "0": 1.21, "-1": 2.23, "-2": 4.14, "-3": 5.23}, "formation_energy_with_fermi_level_in_mid_gap_eV": 0.35, "growth_for_these_energies": {"favours_the_defect": "most", "chemical_potentials_from_elements_at_0_K_eV": {"Cu": -0.26}, "in_equilibrium_with": ["elemental Sb", "solid Cu₉Sb₄S₁₂ (structure by analogy)"]}}, "bader_charges": {"method": "Bader's partition of r²SCAN+rVV10's density in our DFT code, on VASP's structures and spins, in units of e. They are usually much smaller than formal charges.", "by_the_cell's_charge": {"+3": {"guest": 0.61, "nearest_neighbours": [{"element": "Sb", "count": 1, "mean_charge": 1.34, "in_the_perfect_crystal": 1.28}, {"element": "S", "count": 4, "mean_charge": -0.8, "in_the_perfect_crystal": -0.86}]}, "+1": {"guest": 0.48, "nearest_neighbours": [{"element": "Sb", "count": 1, "mean_charge": 1.22, "in_the_perfect_crystal": 1.28}, {"element": "S", "count": 3, "mean_charge": -0.86, "in_the_perfect_crystal": -0.86}]}, "−1": {"nearest_neighbours": [{"element": "Sb", "count": 1, "in_the_perfect_crystal": 1.28}, {"element": "S", "count": 3, "mean_charge": -0.87, "in_the_perfect_crystal": -0.85}]}, "−3": {"nearest_neighbours": [{"element": "Sb", "count": 1, "mean_charge": 0.66, "in_the_perfect_crystal": 1.28}, {"element": "S", "count": 3, "mean_charge": -0.89, "in_the_perfect_crystal": -0.85}]}}}, "second_code": {"method": "Our DFT code repeated the stable states in r²SCAN+rVV10 as single points on VASP's structures and spins, with its own PAW files and its own energies of the elements. It then searched each for a lower electronic state, with the spin free and the atoms held. The structures, the band edges, any change in a larger supercell and any hydrogen-like estimate are taken from the first calculation, so those aren't checked.", "levels_above_valence_band": {"(+3/+1)": {"VASP_eV": 0.1, "dft_eV": 0.11, "difference_as_percent_of_the_gap": 0.7}, "(+1/−1)": {"VASP_eV": 1.39, "dft_eV": 1.41, "difference_as_percent_of_the_gap": 0.9}, "(−1/−3)": {"VASP_eV": 1.5, "dft_eV": 1.51, "difference_as_percent_of_the_gap": 0.6}}, "formation_energy_from_the_elements_in_mid_gap": {"VASP_eV": 0.09, "dft_eV": 0.09}, "search_by_charge": {"+3": "It found no state more than 0.05 eV lower.", "+1": "It found no state more than 0.05 eV lower.", "−1": "It found no state more than 0.05 eV lower.", "−3": "It found no state more than 0.05 eV lower."}}, "g0w0": {"method": "Our DFT code ran G₀W₀ from r²SCAN, without spin–orbit coupling, on the host's own cell, with a k-mesh of 4×2×2, and on the defect's closed shells, with the supercell's 60 sites and one k-point. A closed shell's quasiparticle gives the level with the atoms held, and our own code corrects that for the cell's size, taking its charge as a point. VASP's energy of the relaxation that follows is added where an electron leaves, and subtracted where one arrives. A level that takes several electrons at once is the mean of its steps. These levels weren't converged in the cell's size or checked against measurements, and a d or f level can depend strongly on the functional from which G₀W₀ starts.", "host's_gap_eV": 1.91, "levels": {"(+3/+1)": {"r²SCAN+rVV10's_level_as_percent_of_HSE06's_gap": 5, "G₀W₀'s_level_above_its_valence_band_eV": 0.0, "as_percent_of_its_gap": 0, "steps": [{"from_charge": 3, "to_charge": 2, "G₀W₀'s_level_with_the_atoms_held_eV": 0.64, "r²SCAN+rVV10's_relaxation_energy_eV": 0.24, "change_in_a_larger_supercell_eV": -0.15}, {"from_charge": 1, "to_charge": 2, "r²SCAN+rVV10's_relaxation_energy_eV": -0.01, "change_in_a_larger_supercell_eV": -0.1}]}, "(+1/−1)": {"r²SCAN+rVV10's_level_as_percent_of_HSE06's_gap": 76, "G₀W₀'s_level_above_its_valence_band_eV": 1.46, "as_percent_of_its_gap": 77, "steps": [{"from_charge": 1, "to_charge": 0, "G₀W₀'s_level_with_the_atoms_held_eV": 2.11, "r²SCAN+rVV10's_relaxation_energy_eV": 0.24, "change_in_a_larger_supercell_eV": 0.03}, {"from_charge": -1, "to_charge": 0, "G₀W₀'s_level_with_the_atoms_held_eV": 0.73, "r²SCAN+rVV10's_relaxation_energy_eV": 0.3, "change_in_a_larger_supercell_eV": -0.01}]}}}}, "HSE06": {"method": {"name": "HSE06 supercell at one k-point, with the atoms relaxed from where r²SCAN+rVV10 left them after a search in PBEsol, and also from where the other hybrid did, and corrected for its size, with r²SCAN+rVV10's changes of energy in a larger supercell of 120 atoms at four k-points", "program": "Our DFT code, after the semilocal runs in VASP 6.6.1, with our own scripts for the search, the relaxations and the size correction", "known_error": "As it's run here, against 9 measured levels of interstitials (all in Si or Ge), this method was 0.13 eV off on average, or 12% of the gap (28% at worst), where guessing mid-gap is 26% off. Any that it didn't find in the gap (2) count as at its edge. That missed our pass mark, since it lacked over a fifth of the levels. It gave no value for 1 more. The tests of the method as it's run here weren't blind: the calculation, and our rules for which values count, were refined after results on those cases had been seen, though nothing was fitted to them."}, "values": {"host_band_gap_eV": 1.84, "stable_charges": [3, 1, -1, -3], "transition_levels": [{"charges": "+3/+1", "above_valence_band_eV": 0.04, "below_conduction_band_eV": 1.8}, {"charges": "+1/-1", "above_valence_band_eV": 1.42, "below_conduction_band_eV": 0.42}, {"charges": "-1/-3", "above_valence_band_eV": 1.61, "below_conduction_band_eV": 0.23}]}}, "DD-RSH-CAM": {"method": {"name": "DD-RSH-CAM supercell at one k-point, with the atoms relaxed from where r²SCAN+rVV10 left them after a search in PBEsol, and also from where the other hybrid did, and corrected for its size, with r²SCAN+rVV10's changes of energy in a larger supercell of 120 atoms at four k-points", "program": "Our DFT code, after the semilocal runs in VASP 6.6.1, with our own scripts for the search, the relaxations and the size correction", "known_error": "As it's run here, against 9 measured levels of interstitials (all in Si or Ge), this method was 0.23 eV off on average, or 20% of the gap (54% at worst), and mostly too high, where guessing mid-gap is 26% off. Any that it didn't find in the gap (2) count as at its edge. That missed our pass mark, since it lacked over a fifth of the levels. It gave no value for 1 more. The tests of the method as it's run here weren't blind: the calculation, and our rules for which values count, were refined after results on those cases had been seen, though nothing was fitted to them."}, "values": {"host_band_gap_eV": 1.81, "stable_charges": [2, 1, -1, -3], "transition_levels": [{"charges": "+2/+1", "above_valence_band_eV": 0.26, "below_conduction_band_eV": 1.56}, {"charges": "+1/-1", "above_valence_band_eV": 1.42, "below_conduction_band_eV": 0.39}, {"charges": "-1/-3", "above_valence_band_eV": 1.6, "below_conduction_band_eV": 0.22}]}}}, "formation_energy_from_the_elements_in_mid_gap": {"about": "The guest comes from its element at 0 K, and any atom that it replaces returns to its own, so no compound limits their chemical potentials. The Fermi level is in the middle of HSE06's gap, and each method has its own lowest charge there. The elements have r²SCAN's structures and magnetic orders in each method, but for weak moments and moves worth under 0.05 eV, and any change that r²SCAN found in a larger supercell is added in each. Unless it's noted otherwise, the r²SCAN and rev-vdW-DF2 values are VASP's, shifted by our DFT code's difference from it on single points in r²SCAN. The HSE06 value comes from the same code and supercells as its levels, with no dispersion forces. The rev-vdW-DF2 value comes from single points in VASP on r²SCAN's structures and spins, at each charge within 0.5 eV of the lowest in r²SCAN. HSE06's and rev-vdW-DF2's formation energies haven't been checked against measurements.", "r²SCAN+rVV10": {"program": "VASP, shifted towards our DFT code", "charge": 1, "energy_eV": 0.09}, "HSE06": {"program": "our DFT code", "charge": 1, "energy_eV": 0.0, "by_charge_with_fermi_level_at_valence_band_top_eV": {"+3": -1.0, "+1": -0.92, "−1": 1.92, "−3": 5.14}}, "rev-vdW-DF2": {"program": "VASP, shifted towards our DFT code", "charge": 1, "energy_eV": 0.16}, "agreement": {"on_the_sign": "too near zero to tell", "spread_eV": 0.16}}, "explaining_quantities": {"about": "These are for the first supercell, and the charges that came out stable, except those whose energy is only an estimate. Each functional relaxes from the last one's structure, and stops once it's predicted to gain under 8 meV more (16 in r²SCAN, after its first step), so distances may be a few hundredths of an Å off its own minimum, or still the last one's. One k-point can split bonds that should be equal, by as much as 6% for a soft centre in a narrow gap, and so a splitting of that size doesn't show a real distortion. A guest's move off its site may be false too. Orbitals are Kohn–Sham ones at the supercell's one k-point, which misses the band edges, and count from that functional's own valence-band top with no correction for the cell's charge, so they aren't transition levels. The nearest atoms needn't all be bonded.", "host_band_edges_on_r²SCAN+rVV10's_structure_with_the_mean_potentials_aligned": {"r²SCAN+rVV10": {"valence_band_top_eV": 0.0, "conduction_band_bottom_eV": 1.45}, "HSE06": {"valence_band_top_eV": -0.23, "conduction_band_bottom_eV": 1.6}}, "host_static_permittivity_in_r²SCAN_principal_values": [11.1, 76.5, 126.2], "r²SCAN+rVV10": {"moments_and_shares": "within VASP's atomic spheres", "by_charge": {"+3": {"nearest_atoms_Å": {"S": [2.29, 2.31, 2.35, 2.53], "Sb": [2.51]}, "largest_move_of_a_host_atom_Å": 0.66, "the_cell's_moment_μB": 0, "highest_filled_orbital": {"eV": -0.07, "percent_on_the_guest": 2}, "lowest_empty_orbital": {"eV": 0.29, "percent_on_the_guest": 24}}, "+1": {"nearest_atoms_Å": {"S": [2.22, 2.27, 2.29], "Sb": [2.61]}, "largest_move_of_a_host_atom_Å": 0.33, "the_cell's_moment_μB": 0, "highest_filled_orbital": {"eV": -0.08, "percent_on_the_guest": 19}, "lowest_empty_orbital": {"eV": 1.65, "percent_on_the_guest": 4}}, "-1": {"nearest_atoms_Å": {"S": [2.2, 2.24, 2.36], "Sb": [2.58]}, "largest_move_of_a_host_atom_Å": 1.45, "the_cell's_moment_μB": 0, "highest_filled_orbital": {"eV": 0.66, "percent_on_the_guest": 22}, "lowest_empty_orbital": {"eV": 1.75, "percent_on_the_guest": 0}}, "-3": {"nearest_atoms_Å": {"S": [2.22, 2.24, 2.28], "Sb": [2.64]}, "largest_move_of_a_host_atom_Å": 1.41, "the_cell's_moment_μB": 0, "highest_filled_orbital": {"eV": 0.35, "percent_on_the_guest": 5}, "lowest_empty_orbital": {"eV": 1.71, "percent_on_the_guest": 2}}}}, "HSE06": {"moments_and_shares": "Hirshfeld's and Voronoi's, in our DFT code", "by_charge": {"+3": {"nearest_atoms_Å": {"S": [2.26, 2.31, 2.32, 2.64], "Sb": [2.47]}, "largest_move_of_a_host_atom_Å": 0.76, "the_cell's_moment_μB": 0, "highest_filled_orbital": {"percent_on_the_guest": 1}, "lowest_empty_orbital": {"eV": 0.83, "percent_on_the_guest": 17}}, "+1": {"nearest_atoms_Å": {"S": [2.25, 2.3, 2.32], "Sb": [2.63]}, "largest_move_of_a_host_atom_Å": 0.33, "the_cell's_moment_μB": 0, "highest_filled_orbital": {"eV": -0.19, "percent_on_the_guest": 5}, "lowest_empty_orbital": {"eV": 2.08, "percent_on_the_guest": 2}}, "-1": {"nearest_atoms_Å": {"S": [2.2, 2.22, 2.59], "Sb": [2.53]}, "largest_move_of_a_host_atom_Å": 1.48, "the_cell's_moment_μB": 0, "highest_filled_orbital": {"eV": 0.66, "percent_on_the_guest": 15}, "lowest_empty_orbital": {"eV": 2.18, "percent_on_the_guest": 0}}, "-3": {"nearest_atoms_Å": {"S": [2.25, 2.26, 2.32], "Sb": [2.66]}, "largest_move_of_a_host_atom_Å": 1.5, "the_cell's_moment_μB": 0, "highest_filled_orbital": {"eV": 0.33, "percent_on_the_guest": 2}, "lowest_empty_orbital": {"eV": 2.2, "percent_on_the_guest": 1}}}}, "DD-RSH-CAM": {"moments_and_shares": "Hirshfeld's and Voronoi's, in our DFT code", "by_charge": {"+2": {"nearest_atoms_Å": {"S": [2.31, 2.43, 2.47, 2.56], "Sb": [2.67]}, "largest_move_of_a_host_atom_Å": 0.67, "the_cell's_moment_μB": 1, "moment_on_the_guest_μB": 0.77, "highest_filled_orbital": {"eV": -0.17, "percent_on_the_guest": 0}, "lowest_empty_orbital": {"eV": 2.09, "percent_on_the_guest": 18}}, "+1": {"nearest_atoms_Å": {"S": [2.28, 2.34, 2.36], "Sb": [2.68]}, "largest_move_of_a_host_atom_Å": 0.34, "the_cell's_moment_μB": 0, "highest_filled_orbital": {"eV": -0.22, "percent_on_the_guest": 1}, "lowest_empty_orbital": {"eV": 2.07, "percent_on_the_guest": 2}}, "-1": {"nearest_atoms_Å": {"S": [2.24, 2.28, 2.58], "Sb": [2.58]}, "largest_move_of_a_host_atom_Å": 1.5, "the_cell's_moment_μB": 0, "highest_filled_orbital": {"percent_on_the_guest": 11}, "lowest_empty_orbital": {"eV": 2.15, "percent_on_the_guest": 0}}, "-3": {"nearest_atoms_Å": {"S": [2.28, 2.29, 2.36], "Sb": [2.69]}, "largest_move_of_a_host_atom_Å": 1.5, "the_cell's_moment_μB": 0, "highest_filled_orbital": {"eV": 0.33, "percent_on_the_guest": 1}, "lowest_empty_orbital": {"eV": 2.17, "percent_on_the_guest": 1}}}}}, "structure": {"host": {"relaxed_in": "r²SCAN+rVV10", "relaxed_by": "our DFT code", "cell": {"a": 11.467, "b": 3.841, "c": 11.223}, "sites": [["Sb", "4c", 0.029, 0.25, 0.1735], ["Sb", "4c", 0.3524, 0.25, 0.9652], ["S", "4c", 0.0497, 0.25, 0.6223], ["S", "4c", 0.2047, 0.25, 0.3092], ["S", "4c", 0.3759, 0.25, 0.561]], "starting_structure": "a calculated one from the Materials Project"}, "defect_in_r²SCAN+rVV10": {"supercell_vectors_Å": [[0.0, 0.0, -11.223], [0.0, -11.467, 0.0], [-11.522, 0.0, 0.0]], "the_16_nearest_atoms_from_the_guest_by_charge_Å": {"+3": [["S", -0.43, -1.14, 1.94], ["S", 1.21, -1.82, -0.74], ["S", -1.86, 1.44, 0.04], ["Sb", -0.1, 0.54, -2.45], ["S", 1.89, 1.68, 0.1], ["Sb", -0.46, -3.26, 0.49], ["S", -2.38, -2.2, -0.77], ["Sb", -0.06, 2.56, 2.31], ["S", 3.37, -1.03, 2.08], ["S", -0.06, 2.86, -2.95], ["S", 1.81, -0.16, -3.75], ["Sb", 3.78, 0.57, -1.7], ["S", -2.04, -0.17, -3.71], ["Sb", -1.88, 3.79, -0.94], ["Sb", -3.97, 0.46, -1.81], ["Sb", 1.94, 3.95, -0.91]], "+1": [["S", 0.01, -1.87, 1.2], ["S", -1.96, 0.87, -0.76], ["S", 1.98, 0.86, -0.76], ["Sb", 0.03, 1.95, 1.74], ["Sb", 0.0, -0.34, -2.88], ["S", 1.92, -2.82, -1.56], ["S", -1.93, -2.82, -1.56], ["S", 0.01, 3.86, 0.0], ["Sb", 0.0, -3.93, -0.33], ["Sb", -1.88, 3.16, -1.72], ["Sb", 1.91, 3.16, -1.72], ["S", -0.01, 0.22, 4.08], ["S", 0.0, 2.01, -3.58], ["Sb", -1.97, -2.49, 3.03], ["Sb", 1.98, -2.5, 3.05], ["S", -3.83, -1.87, 1.24]], "-1": [["S", -0.17, 0.97, 1.96], ["S", 1.92, -0.04, -1.16], ["S", -2.11, -0.15, -1.04], ["Sb", -0.89, -2.42, -0.02], ["Sb", -0.19, 2.55, -1.91], ["Sb", 3.6, -1.2, 0.21], ["S", 1.7, -2.11, 2.67], ["S", -0.17, -3.03, -2.41], ["Sb", 1.7, 0.17, 3.61], ["S", -2.11, -2.1, 2.68], ["S", 1.77, 3.59, -0.22], ["Sb", -2.1, 0.23, 3.49], ["S", 3.63, 0.79, 1.86], ["S", -2.09, 3.59, -0.19], ["Sb", -3.99, -1.29, 0.14], ["Sb", 1.83, -1.78, -3.53]], "-3": [["S", -0.07, 0.78, 2.07], ["S", 1.99, -0.1, -1.03], ["S", -2.05, -0.08, -1.01], ["Sb", -0.62, -2.56, 0.17], ["Sb", -0.08, 2.47, -1.91], ["S", -0.11, -3.08, -2.27], ["Sb", -3.54, -1.76, 0.02], ["S", 1.8, 3.54, -0.27], ["Sb", 3.77, -1.29, 0.21], ["S", -2.02, 3.46, -0.19], ["S", 1.86, -2.25, 2.84], ["Sb", 1.87, 0.07, 3.65], ["S", -1.93, -2.27, 2.9], ["Sb", -2.09, 0.06, 3.71], ["S", 3.79, 0.68, 1.97], ["Sb", 1.93, -1.84, -3.47]]}}}, "notes": {"on all the methods": ["Charges from +3 to −3 were calculated, in a supercell of 60 atoms whose images lie 11.2 Å apart. There, at one mean-value k-point, away from Γ, VASP relaxed 233 defect structures with PBEsol, and then, with r²SCAN+rVV10, the best at each charge that the defect held. A relaxation stops, often at its first step in the second functional, once it is predicted to gain under 4 meV more in the first or 8 meV in the second (16 after its first step), and that gain is counted. One that runs out of steps may have up to 50 meV left. The size correction (after Kumagai and Oba) uses a static permittivity of 11 to 126 by axis. Of the structures in PBEsol, 168 began from random places, at charges of +3, +2, +1, 0, −1, −2 and −3, and 42 of these came to no usable end. An earlier best structure at each such charge was also relaxed further in PBEsol, towards a tolerance of 0.2 meV. Where PBEsol left other forms near the best there, the lowest few were relaxed in r²SCAN+rVV10 too. Last, six in PBEsol began from the best structure of a nearby charge. That stage found no clearly lower state that is counted. Since the first supercell's size can decide between close structures, five more of them, at charges of −1 and −3, were relaxed in r²SCAN+rVV10 in a larger one too. No clearly lower state came of that.", "Only its likeliest places and some random ones were calculated, so a lower one may have been missed.", "A guest that takes a host atom's site, and leaves that atom between the others, can count as this defect too, but the search often misses such forms. The values aren't compared with those of the two as separate defects, which may cost less.", "Only the nearest neighbours are listed, so longer bonds may be left out.", "Every value leaves out spin–orbit coupling, which in r²SCAN+rVV10 narrows the host's gap by 0.06 eV (4%).", "The host was relaxed with its symmetry kept. On a coarser k-mesh that both codes took, VASP's gap with the supercell's PAW files differs from our DFT code's in HSE06 by −0.042 eV (−2.3%), and in DD-RSH-CAM by −0.082 eV (−4.5%). The conduction-band bottom is set by our DFT code's gap, so depths below it from VASP's cells would change by as much against VASP's own.", "DD-RSH-CAM's share of exact exchange comes from the electronic permittivity in r²SCAN, and wasn't made self-consistent. Fitted to the screening in the random-phase approximation on r²SCAN's bands, its inverse range is 1.24 Å⁻¹.", "The search can still miss a lower structure. In 91 settled defects of a random sample, twelve further random starting structures at each charge that they held lowered the least energy at some Fermi level by over 0.1 eV in 11, in r²SCAN's first supercell. The median of those falls was 0.4 eV (17% of the gap), and the largest 1.9 eV. Counting unstable charges too, 27 of 424 states fell by over 0.1 eV. This record's search had one more round than was tested there, and how often that still misses a structure wasn't measured.", "To scale any error here, 0.1 eV is 5.5% of this crystal's gap in HSE06. The tests and other runs of ours that the methods' notes cite mostly used earlier builds of the programs."], "on r²SCAN+rVV10": ["Aligned by the mean electrostatic potential, HSE06's valence-band top lies 0.23 eV below r²SCAN+rVV10's, and its conduction-band bottom 0.15 eV above r²SCAN+rVV10's, whose gap is 1.45 eV with the supercell's settings. Unless it is said below, a deep level stays put while those edges move, so its depth changes by that edge's shift.", "With r²SCAN+rVV10, VASP also relaxed the states that are stable or nearly so in a larger supercell, of 120 atoms whose images lie 16.0 Å apart, and corrected them likewise. That changed their energies by +0.27 eV at +3, +0.11 eV at +2, +0.01 eV at +1, +0.04 eV at 0, +0.03 eV at −1, +0.38 eV at −2 and +0.54 eV at −3. In that cell they and the perfect crystal were last relaxed with four k-points in place of one, which by itself changed their energies by up to 0.01 eV. The results include those changes, while the structures and the relaxation that follows a capture are the first cell's. Any other charge takes the change of the nearest one that was repeated. Counting from the valence-band top, the first cell alone gave (+3/+1) at 0.23 eV; (+1/−3) at 1.32 eV. A still larger cell might move (+3/+1) and (−1/−3) by up to as much again, either way.", "The level (+3/+1) takes more than one electron at once (negative U), and there the charge +2 lies 0.15 eV higher. The level (+1/−1) takes more than one electron at once (negative U), and there the charge 0 lies 0.38 eV higher. The level (−1/−3) takes more than one electron at once (negative U), and there the charge −2 lies 0.41 eV higher.", "At a charge of +1, it has 3 S at 2.22 to 2.29 Å and 1 Sb at 2.61 Å. At a charge of +3, it has 4 S at 2.29 to 2.53 Å and 1 Sb at 2.51 Å. At a charge of −1, it has 3 S at 2.20 to 2.36 Å and 1 Sb at 2.58 Å, and one Sb atom has moved 1.4 Å away from it. At a charge of −3, it has 3 S at 2.22 to 2.28 Å and 1 Sb at 2.64 Å, and 2 Sb atoms have moved 1.1 to 1.4 Å off their sites.", "From its element at 0 K, whatever else that would form, it costs 0.26 eV less.", "The atoms then move, by 4.6 amu^½ Å in mass-weighted distance, and give 0.30 eV to phonons, so the emission peaks at 0.72 eV. Of that relaxation, 0.12 eV is the correction for the cell's size, mostly for the ions' polarisation beyond it. The motion and its forces are only those within the cell. By the forces that set off that motion, the phonons' mean energy is 18 meV, and so the Huang–Rhys factor is 17. That makes the band 0.17 eV wide at half its height in the cold, and 0.30 eV at 300 K. The two states' parabolas cross 0.44 eV up, which is the classical barrier to capture without light. Any error in HSE06's gap passes into these energies. That isn't among the levels above, since the state at a charge of 0 misses being stable by 0.38 eV where it comes nearest. In that state, with one unpaired electron and 43% of the atoms' spin on one Sb, it has 3 S at 2.19 to 2.35 Å and 1 Sb at 2.62 Å, and one Sb atom has moved 1.3 Å away from it. Stiff modes rule the phonons' mean energy, so the Huang–Rhys factor is a lower bound. This isn't the light of a transition within Cu's own d or f shells, which wasn't calculated. In our tests of an earlier version of this method in GaN, emission peaks were 0.15 to 0.9 eV too low, or 4 to 26% of its gap.", "At a charge of −3 at least one starting structure didn't settle, or moved atoms too far out for this cell, and is left out. Where Cu has a partly filled d or f shell, its levels are less sure, since r²SCAN misplaces such a shell. That near the valence-band top, and at so high a charge, (+3/+1) may not lie in the gap at all, given the error of the correction for the cell's size.", "With the Fermi level less than 0.56 eV above the valence-band top, or less than 0.08 eV below the conduction-band bottom, its energy is below zero, so it would form until it had pushed the Fermi level back.", "The level (+3/+1) lies inside r²SCAN's own valence band, and would leave the gap if it moved with that edge to HSE06's.", "The chemical potentials rest on energies at 0 K in r²SCAN+rVV10, by our DFT code, of the elements, the host and any competing phases, each relaxed within its symmetry and searched for lower magnetic states in small cells. Those phases were picked from lists of known and predicted crystals by earlier calculations and learned potentials' estimates, so one may have been missed. Unmeasured cells that seem to be only the host with a little of the guest weren't counted.", "The potentials depend on a compound of which our lists have no measured structure. If it isn't really so stable, the defect would usually cost less."], "on HSE06": ["Our DFT code then relaxed the perfect cell and eight of the defect's structures in HSE06, on the same lattice but without dispersion forces. The perfect cell's atoms moved by up to 0.03 Å, which gained 0.14 eV, and the defect's structures were given the same moves beforehand. The valence-band top and the gap of 1.84 eV are HSE06's by our DFT code for the crystal's own cell, whose atoms were relaxed likewise, but on a k-mesh and with its symmetry kept. That widened the gap by 0.01 eV.", "At each structure's end our DFT code searched for a lower electronic state, with the net spin free. The atoms were held in that search, so it can miss a state that is lower only once they have moved. For the states that count it found none more than 0.03 eV lower.", "At a charge of −1 the defect was also relaxed from the structure and spin that it has in DD-RSH-CAM, which gave the state that counts, whose gain on relaxing is from there.", "With r²SCAN+rVV10, VASP also relaxed the states that are stable or nearly so in a larger supercell, of 120 atoms whose images lie 16.0 Å apart, and corrected them likewise. That changed their energies by +0.27 eV at +3, +0.11 eV at +2, +0.01 eV at +1, +0.04 eV at 0, +0.03 eV at −1, +0.38 eV at −2 and +0.54 eV at −3. In that cell they and the perfect crystal were last relaxed with four k-points in place of one, which by itself changed their energies by up to 0.01 eV. HSE06 wasn't run in that cell, and its energies at those charges are given the same changes. A still larger cell might move a level by up to as much again, either way. Any other charge takes the change of the nearest one that was repeated.", "As the Fermi level rises through the gap, the defect's charge goes from +3 to +1, then −1, then −3. (+3/+1) lies 0.04 eV above the valence-band top and 1.80 eV below the conduction-band bottom. It takes more than one electron at once (negative U), and there the charge +2 lies 0.16 eV higher. (+1/−1) lies 1.42 eV above the valence-band top and 0.42 eV below the conduction-band bottom. It takes more than one electron at once (negative U), and there the charge 0 lies 0.41 eV higher by a hydrogen-like estimate. (−1/−3) lies 1.61 eV above the valence-band top and 0.23 eV below the conduction-band bottom. It takes more than one electron at once (negative U), and there the charge −2 lies 0.50 eV higher.", "Counting from the valence-band top, the study from r²SCAN+rVV10's energies, in HSE06's gap of 1.83 eV on r²SCAN's structure, has (+3/+1) at 0.10 eV; (+1/−1) at 1.39 eV; (−1/−3) at 1.50 eV.", "At a charge of +1, it has 3 S at 2.25 to 2.32 Å and 1 Sb at 2.63 Å. At a charge of +3, it has 4 S at 2.26 to 2.64 Å and 1 Sb at 2.47 Å, and one S atom has moved 0.8 Å towards it. At a charge of −1, it has 3 S at 2.20 to 2.59 Å and 1 Sb at 2.53 Å, and one Sb atom has moved 1.5 Å away from it. At a charge of −3, it has 3 S at 2.25 to 2.32 Å and 1 Sb at 2.66 Å, and 2 Sb atoms have moved 1.1 to 1.5 Å off their sites.", "The defect's own relaxation in HSE06 gained 0.11 eV at +3, 0.06 eV at +2, 0.02 eV at +1, 0.05 eV at 0, 0.03 eV at −1, 0.10 eV at −2 and 0.14 eV at −3.", "The following capture's numbers are only for information, and aren't settled, since one of its two states isn't counted as stable. At a charge of −3 the defect can capture a hole from the valence-band top, which frees 1.11 eV. The atoms then move, by 9.4 amu^½ Å in mass-weighted distance, and give 0.62 eV to phonons, so the emission peaks at 0.49 eV. By the forces that set off that motion, the phonons' mean energy is 13 meV, and so the Huang–Rhys factor is 49. That makes the band 0.21 eV wide at half its height in the cold, and 0.43 eV at 300 K. The two states' parabolas cross 0.10 eV up, which is the classical barrier to capture without light. Any error in HSE06's gap passes into these energies. This capture is at the level (−2/−3), 1.11 eV above the valence-band top and 0.73 eV below the conduction-band bottom. That isn't among the levels above, since the state at a charge of −2 misses being stable by 0.50 eV where it comes nearest. In that state, with one unpaired electron and 50% of the atoms' spin on one Sb, it has 3 S at 2.25 to 2.32 Å and 1 Sb at 2.64 Å, and one Sb atom has moved 1.5 Å away from it.", "At a charge of −3 at least one starting structure didn't settle, or moved atoms too far out for this cell, and is left out. Where Cu has a partly filled d or f shell, its levels are less sure, since its starting structures and spins come from semilocal functionals, and a hybrid too can misplace such a shell. That near the valence-band top, and at so high a charge, (+3/+1) may not lie in the gap at all, given the error of the correction for the cell's size. That near the conduction-band bottom, and at so high a charge, (−1/−3) may not lie in the gap at all, given the error of the correction for the cell's size."], "on DD-RSH-CAM": ["Our DFT code then relaxed the perfect cell and nine of the defect's structures in DD-RSH-CAM, on the same lattice but without dispersion forces. The perfect cell's atoms moved by up to 0.03 Å, which gained 0.10 eV, and the defect's structures were given the same moves beforehand. The valence-band top and the gap of 1.81 eV are DD-RSH-CAM's by our DFT code for the crystal's own cell, whose atoms were relaxed likewise, but on a k-mesh and with its symmetry kept. That widened the gap by 0.01 eV. DD-RSH-CAM's share of exact exchange falls from 100% at short range to 9% at long range, which is the inverse of the crystal's electronic permittivity, and is half way between at 0.4 Å.", "At each structure's end our DFT code searched for a lower electronic state, with the net spin free. The atoms were held in that search, so it can miss a state that is lower only once they have moved. At a charge of +3 the state that counts is that search's, with opposed moments and no net spin, and lies 0.35 eV below the state with no net spin from which the search began, which is part of its gain on relaxing.", "At a charge of +3 the defect was also relaxed from the structure and spin that it has in HSE06, which gave no clearly lower state that it holds tightly. At a charge of −1 the defect was also relaxed from the structure and spin that it has in HSE06, which gave no clearly lower state that it holds tightly.", "With r²SCAN+rVV10, VASP also relaxed the states that are stable or nearly so in a larger supercell, of 120 atoms whose images lie 16.0 Å apart, and corrected them likewise. That changed their energies by +0.27 eV at +3, +0.11 eV at +2, +0.01 eV at +1, +0.04 eV at 0, +0.03 eV at −1, +0.38 eV at −2 and +0.54 eV at −3. In that cell they and the perfect crystal were last relaxed with four k-points in place of one, which by itself changed their energies by up to 0.01 eV. DD-RSH-CAM wasn't run in that cell, and its energies at those charges are given the same changes. A still larger cell might move a level by up to as much again, either way. Any other charge takes the change of the nearest one that was repeated.", "As the Fermi level rises through the gap, the defect's charge goes from +2 to +1, then −1, then −3. (+2/+1) lies 0.26 eV above the valence-band top and 1.56 eV below the conduction-band bottom. (+1/−1) lies 1.42 eV above the valence-band top and 0.39 eV below the conduction-band bottom. It takes more than one electron at once (negative U), and there the charge 0 lies 0.39 eV higher by a hydrogen-like estimate. (−1/−3) lies 1.60 eV above the valence-band top and 0.22 eV below the conduction-band bottom. It takes more than one electron at once (negative U), and there the charge −2 lies 0.49 eV higher.", "Counting from the valence-band top, the study from r²SCAN+rVV10's energies, in HSE06's gap of 1.8 eV, has (+3/+1) at 0.10 eV; (+1/−1) at 1.39 eV; (−1/−3) at 1.50 eV. That puts (+3/+1) 1.73 eV, (+1/−1) 0.43 eV and (−1/−3) 0.32 eV below HSE06's conduction-band bottom.", "At a charge of +1, it has 3 S at 2.28 to 2.36 Å and 1 Sb at 2.68 Å. At a charge of +2, with one unpaired electron and 76% of the atoms' spin on one Cu, it has 4 S at 2.31 to 2.56 Å and 1 Sb at 2.67 Å. At a charge of −1, it has 3 S at 2.24 to 2.58 Å and 1 Sb at 2.58 Å, and one Sb atom has moved 1.5 Å away from it. At a charge of −3, it has 3 S at 2.28 to 2.36 Å and 1 Sb at 2.69 Å, and one Sb atom has moved 1.5 Å away from it.", "The defect's own relaxation in DD-RSH-CAM gained 0.43 eV at +3, 0.11 eV at +2, 0.06 eV at +1, 0.08 eV at 0, 0.13 eV at −1, 0.13 eV at −2 and 0.16 eV at −3.", "The following capture's numbers are only for information, and aren't settled, since one of its two states isn't counted as stable. At a charge of −3 the defect can capture a hole from the valence-band top, which frees 1.11 eV. The atoms then move, by 9.2 amu^½ Å in mass-weighted distance, and give 0.58 eV to phonons, so the emission peaks at 0.52 eV. By the forces that set off that motion, the phonons' mean energy is 12 meV, and so the Huang–Rhys factor is 48. That makes the band 0.20 eV wide at half its height in the cold, and 0.41 eV at 300 K. The two states' parabolas cross 0.12 eV up, which is the classical barrier to capture without light. Any error in DD-RSH-CAM's gap passes into these energies. This capture is at the level (−2/−3), 1.11 eV above the valence-band top and 0.71 eV below the conduction-band bottom. That isn't among the levels above, since the state at a charge of −2 misses being stable by 0.49 eV where it comes nearest. In that state, with one unpaired electron and 48% of the atoms' spin on one Sb, it has 3 S at 2.28 to 2.36 Å and 1 Sb at 2.68 Å, and one Sb atom has moved 1.5 Å away from it.", "At a charge of −3 at least one starting structure didn't settle, or moved atoms too far out for this cell, and is left out. Where Cu has a partly filled d or f shell, its levels are less sure, since its starting structures and spins come from semilocal functionals, and a hybrid too can misplace such a shell. That near the valence-band top, and at so high a charge, (+2/+1) may not lie in the gap at all, given the error of the correction for the cell's size. That near the conduction-band bottom, and at so high a charge, (−1/−3) may not lie in the gap at all, given the error of the correction for the cell's size."]}, "run_times": ["HSE06 single point, with a search for lower states, in our DFT code, 2 runs (60 to 61 atoms): 306 to 423 s each on 8 vCPUs (Intel Xeon).", "HSE06 relaxation, with a search for lower states, in our DFT code, 9 runs (60 to 61 atoms): 215 to 1,829 s each on 8 vCPUs (AMD EPYC, Intel Xeon).", "HSE06 band edges of the host in our DFT code, 2 runs (20 atoms): 41 to 46 s each on 16 vCPUs (AMD EPYC).", "HSE06 relaxation of the host's own cell in our DFT code (20 atoms): 162 s on 8 vCPUs (Intel Xeon).", "DD-RSH-CAM single point, with a search for lower states, in our DFT code, 2 runs (60 to 61 atoms): 331 to 617 s each on 8 vCPUs (AMD EPYC).", "DD-RSH-CAM relaxation, with a search for lower states, in our DFT code, 11 runs (60 to 61 atoms): 499 to 4,877 s each on 8 vCPUs (AMD EPYC, Intel Xeon).", "DD-RSH-CAM band edges of the host in our DFT code, 2 runs (20 atoms): 74 to 147 s each on 16 vCPUs (Intel Xeon).", "DD-RSH-CAM relaxation of the host's own cell in our DFT code (20 atoms): 129 s on 8 vCPUs (AMD EPYC).", "HSE06 single point of a reference in our DFT code (1 atoms): 14 s on 8 vCPUs (AMD EPYC).", "r²SCAN+rVV10 single point, with a search for lower states, in our DFT code, 5 runs (60 to 61 atoms): 42 to 122 s each on 8 vCPUs (AMD EPYC, Intel Xeon).", "r²SCAN+rVV10 single point of a reference in our DFT code (1 atoms): 3 s on 8 vCPUs (AMD EPYC).", "G₀W₀ of the host in our DFT code (20 atoms): 51 s on 16 vCPUs (AMD EPYC).", "G₀W₀ of a doped supercell in our DFT code, 3 runs (61 atoms): 80 to 160 s each on 16 vCPUs (AMD EPYC, Intel Xeon)."]}